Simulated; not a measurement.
{"formula": "PaOTe", "space_group": "P4/nmm", "property": "Bader charges", "method": {"name": "r²SCAN+rVV10, with Bader's analysis of the density", "program": "our DFT code", "known_error": "In our tests on over 100 crystals, our DFT code's and VASP's mean charges of an element differed by 0.01 e in the median, and by about 0.3 e at most, in perchlorates, where our DFT code's match a calculation with all the electrons."}, "notes": ["A Bader charge is not an oxidation state: in a salt it's usually smaller, and in an alloy it also counts how the atoms share the space.", "Our own script averages the atoms' charges, and gives any maximum of the density on a bond between two like atoms of a non-metal or metalloid to those atoms.", "Electrons between the atoms, as in an electride, count as an atom's unless the density has a maximum there.", "The values leave out spin–orbit coupling.", "The remaining notes are on the crystal's structure and ground state.", "Few compounds of Pa have been made, so a missing competing phase is likelier than usual.", "A partly filled 5f shell has several states in r²SCAN, and a calculation can end in one that is up to 0.1 eV per atom above the lowest, with another gap and another ranking of the magnetic orders. In our tests, r²SCAN's volumes for metals with moments on uranium, plutonium or americium ran from 6% too small to 15% too large.", "The ground state's moments on protactinium are the spins alone, without the orbital moments that spin–orbit coupling brings. The real moments on protactinium, and their order, may be quite different, and in many such metals they vanish.", "DFT can miss strong correlation in the 5f bands of protactinium, so the real states at the Fermi level may be quite different.", "Without a U, r²SCAN+rVV10 can turn an insulating oxide or halide with moments into a metal.", "r²SCAN+rVV10 can give a metal moments that are too large, or that the real one lacks, and can choose the wrong order."], "caution": "The crystal's structure or ground state is in some doubt; see the notes after the results.", "structure": {"origin_choice": 2, "cell": {"a": 3.928, "c": 8.478}, "sites": [["Pa", "2c", 0.25, 0.25, 0.1537], ["O", "2a", 0.75, 0.25, 0], ["Te", "2c", 0.25, 0.25, 0.6567]], "relaxed_in": "r²SCAN+rVV10", "starting_structure": "a calculated one from the Alexandria database"}, "values": {"mean_charges_e": {"Pa": 2.28, "O": -1.33, "Te": -0.95}, "mean_basin_volumes_Å3": {"Pa": 18.9, "O": 11.2, "Te": 35.2}}, "ground_state": {"method": "r²SCAN+rVV10", "program": "our DFT code", "energy_above_hull_meV_per_atom": 0, "magnetic_order": "ferromagnetic"}, "notes_on_the_results": {"notes": ["The remaining notes are on the crystal's structure and ground state.", "Spin–orbit coupling takes the ground state's density of states at the Fermi level from 0.47 to 0.93 per eV per atom. So large a change may come from a sharp peak, and is then unreliable."]}, "run_times": {"this_property": ["Our DFT code, r²SCAN+rVV10 single point with Bader charges (6 atoms, 768 k-points, spin-polarised): 2.1 min on 4 vCPUs (Intel Xeon)."]}}